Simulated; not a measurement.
{"formula": "Sr4SbAsO", "space_group": "I4mm", "property": "quasiparticle band gap", "method": {"name": "G₀W₀ from r²SCAN, without phonons or spin–orbit coupling, but for the values that name the coupling", "program": "dft", "known_error": "In our tests on 25 oxides such as SnO₂, CaO and LaAlO₃, G₀W₀ from r²SCAN missed 12 measured band gaps by 0.4 eV on average, either way, and lay 0.3 above 13 edges of absorption."}, "notes": ["For the gap with spin–orbit coupling, each band edge is moved as the coupling moves it in r²SCAN.", "The DFT code gives the quasiparticle levels, and our own scripts extrapolate them in plane waves and k-points and interpolate them onto a denser mesh of k-points.", "Coordinates of k are in the reciprocal axes of the conventional cell."], "values": {"band_gap_eV": 2.25, "gap_type": "indirect", "valence_top_at": "Γ", "conduction_bottom_at": "zone-boundary point k = (0, 0, 1)", "least_direct_gap_eV": 2.32, "least_direct_gap_at": "zone-boundary point k = (0, 0, 1)", "numerical_error_eV": 0.06, "quasiparticle_weight_at_valence_top": 0.77, "quasiparticle_weight_at_conduction_bottom": 0.79, "gap_between_the_same_states_in_r²SCAN_eV": 1.5, "gap_between_the_same_states_with_bare_exchange_eV": 6.5, "band_gap_with_spin_orbit_eV": 2.12, "gap_type_with_spin_orbit": "indirect, but nearly direct", "least_direct_gap_with_spin_orbit_eV": 2.18}, "structure": {"cell": {"a": 4.871, "c": 17.063}, "sites": [["Sr", "2a", 0, 0, 0], ["Sr", "2a", 0, 0, 0.3498], ["Sr", "4b", 0, 0.5, 0.1608], ["Sb", "2a", 0, 0, 0.8039], ["As", "2a", 0, 0, 0.5317], ["O", "2a", 0, 0, 0.1465]], "relaxed_in": "r²SCAN+rVV10", "starting_structure": "a calculated one, made by putting other elements into a structure from the Materials Project or the Crystallography Open Database and relaxing it with the learned potential PET-OMat"}, "ground_state": {"method": "r²SCAN+rVV10", "program": "dft", "energy_above_hull_meV_per_atom": 0, "band_gap_eV": 1.47, "band_gap_with_spin_orbit_eV": 1.34, "magnetic_order": "none"}, "notes_on_the_results": {"notes": ["G₀W₀ starts from r²SCAN without rVV10, whose gap on this structure is 1.50 eV.", "On 72 k-points, with the screening and the empty bands cut off at 100 eV, G₀W₀'s gap is an unconverged 2.09 eV. Extrapolating the mesh, from 32 and 72 points, changes that by 0.00 eV. Extrapolating the basis, by runs with harder PAW files and cutoffs of up to 260 eV on a coarser mesh, and by a remainder that is fitted to higher cutoffs in small cells, changes it by +0.15 eV. The numerical error is about ±0.06 eV, mostly from the basis."]}, "run_times": {"this_property": ["G₀W₀@r²SCAN quasiparticle energies with their ground state, 4 runs (7 atoms): from 18 s (2×2×2 k-mesh, 498 bands, 100 eV screening cutoff) to 62 s (2×2×2 k-mesh, 1,015 bands, 165 eV screening cutoff) on 4 vCPUs (Intel Xeon), summing to 2.9 min.", "G₀W₀@r²SCAN quasiparticle energies with their ground state, 2 runs (7 atoms): 14 s (72 k-points, 498 bands, 100 eV screening cutoff) and 45 s (2×2×2 k-mesh, 1,968 bands, 260 eV screening cutoff) on 16 vCPUs.", "r²SCAN+rVV10 single point with band energies (7 atoms, 75 k-points, bands at 15 k-points): 8 s on 4 vCPUs (Intel Xeon).", "r²SCAN single point, 2 runs (7 atoms): 9 s (75 k-points) and 14 s (243 k-points) on 4 vCPUs (AMD EPYC).", "r²SCAN single point with band energies, 6 runs (7 atoms, 75 k-points): from 7 s (bands at 6 k-points) to 19 s (bands at 50 k-points) on 4 vCPUs (AMD EPYC), summing to 62 s.", "r²SCAN+SOC single point with band energies (7 atoms, 75 k-points, with a search for the band edges over many further k-points): 9 s on 16 vCPUs (Intel Xeon).", "Together these used 36 vCPU-minutes."]}}